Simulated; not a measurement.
{"film": "amorphous In₂O₃", "defect": "one added H", "method": "Plane-wave PAW DFT in VASP 6.6.1, with the potentials In_d, Ga_d_GW, Zn, O and H, at 450 eV, in a periodic amorphous cell of about 72 metal atoms, made self-consistent at the one k-point (¼, ¼, ¼). Each run begins with a rough one in PBEsol, which in a charged cell gives a BRMIX warning, as it starts from neutral atoms. Every run is a single point at a structure that r²SCAN relaxed in our DFT code, in a cell that a learned potential had quenched. A defect's structure is a minimum from a search about one site. It needn't be the lowest there, nor its charge the stable one. The cell has one defect for about 100 O, and a uniform background cancels any charge. Its O are matched to the perfect film's by the least movement, which also names any vacant site, and a distance from the defect is from the nearest of that site and its H. r²SCAN and LAK are meta-GGAs, and HSE06 is a screened hybrid. A shift is a core electron's binding energy, as XPS sees it, less its element's mean in the perfect cell. An initial-state shift has no hole, and is that of the depth of r²SCAN's 1s level, for the metals too. A shift with the hole comes from the cost in total energy of taking an electron from one atom's O 1s, In 3d, Ga 2p or Zn 2p shell and out of the cell, while the valence electrons relax, without spin, and the atoms and the other core electrons are held. That cost less the 1s level's depth is set against its mean over eight O, or two atoms of that metal, drawn at random from the perfect cell, and the difference is added to the initial-state shift. A defect's cell is aligned with the perfect one on the levels of the half of the atoms that lie furthest from the defect. The atoms described are any hydroxyl's O, the nearest metal to any H on metal and, where electrons are trapped, the nearby metal or pair of metals whose spheres gain most s electrons in r²SCAN. Beside an H, those must also match the metals that hold the electrons in our DFT code. If that leaves no O or no metal, the most changed one is added, which is that within 4 Å whose 1s level the defect moves most, up or down. In, Ga and Zn count as bonded to O within 2.65, 2.35 and 2.5 Å, and to H within 2.45, 2.2 and 2.25, and H to O within 1.3.", "film's_making": "The film is modelled by 7 cubic, periodic and stoichiometric cells of 180 atoms, with no surface and no hydrogen of their own. A learned potential cooled each from a melt, at 30 K/ps from 1,900 to 700 K, at no pressure. Most compositions were cooled more slowly, but those like this one then tend to crystallise. 5 more of this film's cells were dropped for beginning to crystallise. r²SCAN relaxed the cells to zero pressure, though a cube keeps a shear stress of about 1 GPa, and aged them: it put a vacancy (neutral, and +2) or a proton at each O, or a hydride beside each metal atom, relaxed, undid that and relaxed again, and kept any form that was over 0.04 eV lower with no O–O or metal–metal bond. A wider search can still find lower ones. A sputtered or ALD film isn't made so, and its structure may differ.", "known_errors": "An initial-state shift can have the wrong sign beside a defect: in our first 450 or so defects, r²SCAN's hole added 0.4 to 1.0 eV at a hydroxyl, and took 0.3 to 1.0 eV from a metal with trapped electrons, 0.2 ± 0.1 from a hydride's metal and 0.1 ± 0.2 from an O beside a vacancy. Beside a charged defect that was alone, with no free carriers, the shifts would be roughly 0.2 eV higher for each positive charge and lower for each negative one, which can be 100% of them, and that isn't added. The few drawn atoms leave the zero of the shifts with a hole unsure by about 0.04 eV, or 8% of a shift of 0.5 eV. In five defects' cells, a cutoff of 600 eV or four k-points moved r²SCAN's shifts by at most 0.01 eV, or 2% of their mean size. Between gases, such shifts were within about 5% of those of PySCF with all electrons, though each metal had only two or three gases. No larger cell was tried, and no second code has repeated a film.", "lab_check": "Against hydroxyls' measured O 1s shifts in eight crystalline hydroxides and oxyhydroxides, r²SCAN's were 14% (0.16 eV) off on average, mostly too small, which passes our bar of 25%. LAK's and HSE06's were 12% off. In amorphous InGaZnO₄, ZnGa₂O₄ and ZnAl₂O₄, seven separations of O 1s from a metal's line, less the same in that metal's own oxide, were 92% (0.23 eV) off in r²SCAN, which misses that bar, though the sources themselves scatter by 0.1 to 0.3 eV. The shifts of metal–metal bonds in GaSe and InSe had the right sign and were 33% too small, but are too few for a test. No shift at a vacancy or a hydride was checked.", "series": "XPS shifts: added H atoms in amorphous In₂O₃", "cell": {"name": "cell 1, site 115", "atoms_with_no_defect": "In72 O108", "side_Å": 13.46, "film's_density_g/cm³": 6.77}, "charge": "−1", "hydrogen_is": "H on metal", "atoms_within_4_Å_of_the_defect_or_described_below,_by_their_numbers_in_this_cell,_xyz_in_Å": "H 180: 0.00 0.00 0.00; In 6: 0.52 1.19 -1.38; In 43: 1.13 0.37 1.64; O 115: -0.63 -0.29 -2.42; O 174: 1.97 -1.43 0.79; O 148: -0.76 1.44 2.05; O 125: 1.67 2.02 0.45; In 50: -1.97 -1.44 -1.37; In 38: -2.21 1.67 0.61; O 108: -2.95 -0.13 -0.13; O 78: -0.68 2.87 -0.51; O 147: -1.60 -2.52 0.56; In 30: 0.19 -2.68 1.56; O 105: 0.04 -1.03 3.02; O 139: 2.68 0.84 -1.74; O 97: 1.97 -2.24 -2.28; In 19: 3.44 -1.15 -1.06; O 158: -0.01 2.30 -3.09; In 24: -1.53 0.19 3.66; In 15: -3.35 -1.55 1.48", "about_this_form": ["This form came from a search for H on metal, which usually isn't the lowest at this charge: in r²SCAN a hydroxyl beside a metal–metal bond is often lower.", "The film doesn't go back once this defect is undone, so its changes include a lasting rearrangement."], "atoms": [{"line": "O 1s of atom 125", "is": "the most changed O within 4 Å", "neighbours_(and_how_many_O_each_metal_has)": "In at 2.07 Å (5 O), In at 2.10 Å (5 O), In at 2.15 Å (7 O), In at 2.31 Å (5 O)", "from_the_defect_Å": 2.66, "in_the_perfect_film": "In at 2.07 Å (5 O), In at 2.12 Å (5 O), In at 2.16 Å (6 O), In at 2.21 Å (5 O)", "moved_from_there_Å": 0.23, "initial-state_shift_in_r²SCAN_eV": -0.18, "of_which_the_change_from_the_perfect_film_eV": -0.57, "shift_with_the_hole_eV": {"r²SCAN": -0.15, "LAK": -0.18, "HSE06": -0.17}}, {"line": "In 3d of atom 6", "is": "the nearest metal to an H on metal", "neighbours": "O at 2.11, 2.15, 2.21, 2.25 and 2.31 Å; H at 1.90 Å; nearest metal In at 3.18 Å", "from_the_defect_Å": 1.9, "in_the_perfect_film": "O at 2.05, 2.09, 2.16, 2.21 and 2.21 Å; nearest metal In at 3.22 Å", "moved_from_there_Å": 0.23, "initial-state_shift_in_r²SCAN_eV": 0.01, "of_which_the_change_from_the_perfect_film_eV": -0.16, "shift_with_the_hole_eV": {"r²SCAN": -0.15, "LAK": -0.16, "HSE06": -0.16}}], "other_atoms_within_4_Å": {"columns": "the atom (and its neighbours), its distance from the defect in Å, its initial-state shift in r²SCAN, and the change in that from the perfect film, in eV", "rows": ["In 43 (5 O and 1 H, was 5 O) 2.02 -0.08 -0.08", "O 115 (In3) 2.52 -0.10 -0.14", "O 174 (In4, was In3) 2.56 -0.20 -0.22", "O 148 (In4) 2.62 -0.36 -0.29", "In 50 (5 O) 2.80 -0.11 0.03", "In 38 (6 O) 2.84 -0.12 0.01", "O 108 (In3, was In4) 2.95 -0.42 -0.40", "O 78 (In4) 3.00 -0.26 -0.27", "O 147 (In4) 3.04 -0.11 0.01", "In 30 (6 O) 3.11 0.04 0.20", "O 105 (In4) 3.19 0.27 -0.15", "O 139 (In4) 3.30 0.40 -0.17", "O 97 (In3) 3.75 -0.17 -0.11", "In 19 (6 O, was 5 O) 3.78 -0.23 -0.32", "O 158 (In3) 3.85 -0.45 0.07", "In 24 (5 O, was 6 O) 3.97 -0.22 -0.32", "In 15 (6 O) 3.98 0.06 -0.19"]}, "initial-state_shifts_in_r²SCAN_of_the_cell's_108_O": {"mean_change_from_the_perfect_film_of_the_11_within_4_Å_eV": -0.2, "greatest_eV": {"here": 0.76, "at_the_same_sites_in_the_perfect_film": 0.79}, "number_over_+0.8_eV": {"here": 0, "at_the_same_sites_in_the_perfect_film": 0}}, "rough_addition_to_the_shifts_beside_the_defect_if_it_were_alone,_with_no_background_or_free_carriers,_as_a_point_charge_in_the_film's_calculated_static_permittivity_eV": -0.16, "mean_seconds_for_one_hole_on_16_vCPUs,_with_the_last_two_starting_from_r²SCAN's_orbitals": {"the start in PBEsol": 262, "r²SCAN": 417, "LAK": 582, "HSE06": 2406}, "run_times": ["r²SCAN ground state, with core levels and field gradients, in VASP, 2 runs (180 to 181 atoms): 620 to 736 s each on 16 vCPUs (AMD EPYC, Intel Xeon).", "single points with a core hole in r²SCAN, then LAK, then HSE06, in VASP, 2 runs (181 atoms): 3,044 to 4,293 s each on 16 vCPUs (AMD EPYC, Intel Xeon).", "LAK ground state, with core levels and field gradients, in VASP (181 atoms): 1,122 s on 16 vCPUs (AMD EPYC).", "HSE06 ground state, with core levels and field gradients, in VASP (181 atoms): 3,159 s on 16 vCPUs (Intel Xeon)."]}